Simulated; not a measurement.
{"formula": "Tl3Dy3PaS8", "space_group": "R-3m", "property": "refractive index and optical absorption", "method": {"name": "r²SCAN+rVV10 by independent particles, moved to HSE06's gap, without excitons, local fields, phonons or spin–orbit coupling", "program": "our DFT code", "known_error": "We have no test on magnets or with 4f electrons held in the core, and in our tests on 54 other crystals with direct gaps over 1.2 eV, it missed the refractive index measured below the gap by 3% on average."}, "notes": ["Spin–orbit coupling, which is left out, splits a partly filled f shell, and may change the gap and this spectrum markedly.", "The onsets share the error of HSE06's gap. We have no test on such magnets, and in our tests on four magnetic dioxides of actinides HSE06 missed the measured gap by 0.3 eV on average.", "Coordinates of k are in the reciprocal axes of the conventional cell.", "The remaining notes are on the crystal's structure and ground state.", "Few compounds of Pa have been made, so a missing competing phase is likelier than usual.", "Dy is calculated as trivalent, with its 4f electrons held in the core, so their moment and levels are left out. Its PAW file is pslibrary's, regenerated with an added f projector that was set by agreement with VASP.", "A partly filled 5f shell has several states in r²SCAN, and a calculation can end in one that is up to 0.1 eV per atom above the lowest, with another gap and another ranking of the magnetic orders.", "r²SCAN puts the filled 5f levels of protactinium too high and the empty ones too low, so the real gap may be much wider than r²SCAN's.", "r²SCAN+rVV10 can choose the wrong magnetic order, or give one to a crystal that really has none."], "caution": "Some of these results are doubtful; see the notes after them.", "values": {"refractive_index_at_long_wavelengths": 2.35, "electronic_permittivity": 5.51, "refractive_index_at_589_nm": 2.49, "birefringence_at_long_wavelengths": 0.003, "birefringence_at_589_nm": 0.001, "abbe_number": null, "onset_of_direct_absorption_at_1_per_μm_eV": 2.32, "onset_above_band_gap_eV": 0.44, "onset_of_direct_absorption_at_10_per_μm_eV": 4.68, "direct_absorption_at_589_nm_per_μm": 0.54, "efficiency_of_an_ideal_solar_cell_0.5_μm_thick_by_direct_absorption_percent": 13.7}, "structure": {"cell": {"a": 7.993, "c": 22.4}, "sites": [["Tl", "9d", 0.5, 0, 0.5], ["Dy", "9e", 0.5, 0, 0], ["Pa", "3a", 0, 0, 0], ["S", "6c", 0, 0, 0.2674], ["S", "18h", 0.1662, 0.8338, 0.066]], "relaxed_in": "r²SCAN+rVV10", "starting_structure": "a calculated one from the Alexandria database"}, "ground_state": {"method": "r²SCAN+rVV10", "program": "our DFT code", "energy_above_hull_meV_per_atom": 31, "magnetic_order_without_4f_moments": "ferromagnetic", "kind_of_order_is_decided_in_this_method": false}, "notes_on_the_results": {"notes": ["Every transition is moved up by 1.42 eV, which makes the least direct gap 2.00 eV, as in HSE06. The band gap in HSE06 is 1.89 eV, and without a phonon or the flip of a spin nothing is absorbed between the two.", "The transition across r²SCAN+rVV10's least direct gap, at the zone-boundary point k = (0.5, 0, 0.5), is forbidden or nearly so: its Kane energy 2|p|²/m is under 0.01 eV. The first transition at that point whose mean Kane energy is 1 eV or more lies 2.81 eV higher.", "Direct absorption that is under 1 per μm, but can still matter in a thick piece, begins at the least direct gap of 2.00 eV.", "The polarisations' onsets lie close together: their spread, from where one reaches 1 per μm to where all do, is 0.07 eV.", "Up to 9 eV, the mean ε₂, smoothed by 0.1 eV, has peaks of 0.52 at 2.5 eV and 11 at 6.6 eV.", "Light of 589 nm lies above the direct gap, so the index there is the real part of a complex one, which we haven't tested and which can change fast with the wavelength. The mean index rises by 0.0309 from 656 to 486 nm, for an Abbe number of 48.3, which doesn't count, since the crystal absorbs at or near those wavelengths.", "Sunlight (AM1.5G) offers 17.3 mA/cm² above the band gap of 1.89 eV, of which a film 500 nm thick on a mirror, with no reflection at its front, absorbs 9.5 by direct transitions. With only the radiative loss of a perfect absorber with that gap, a film's efficiency would be 13.7%. That is as uncertain as the absorption near the edge.", "The shift exceeds the gap that it corrects, so the strength of the absorption near the edge is uncertain. Where that absorption is strong, the index is uncertain too, even at long wavelengths. In a magnet one shift for all transitions is crude, and those within an ion's own shell, which colour many such crystals, are missing. With Tl and Pa, spin–orbit coupling could lower the edge by anything from almost nothing to about 1.2 eV, and no value from this spectrum is corrected for that. If p, d or f levels of Tl and Pa form a band edge, spin–orbit coupling mixes them, which can brighten a weak or forbidden transition, though not one that parity forbids. The 4f electrons of Dy are held in the core, so every transition from or to them is missing, and the real crystal can absorb light below these onsets. r²SCAN+rVV10 misplaces the f levels of Pa, so the transitions from or to them are unreliable.", "Spin–orbit coupling, which is left out, may take much of so narrow a gap or invert it, which would make this spectrum's edge false.", "The remaining notes are on the crystal's structure and ground state.", "The ground state's moments on protactinium are the spins alone, without the orbital moments that spin–orbit coupling brings. The real moments on protactinium, and their order, may be quite different, or they may vanish.", "The magnetic order is undecided, since the lowest states are too close to rank with confidence.", "The gap depends on the order: in r²SCAN+rVV10 and on the same k-points, another state, with opposed spins and no net moment, has a gap that is 0.06 eV wider.", "A further run in VASP shows that spin–orbit coupling may open, close or invert a gap in the ground state."]}, "run_times": {"this_property": ["Our DFT code, HSE06 single point with band energies, 2 runs (15 atoms, 25 k-points, bands at 4 k-points, spin-polarised): 2.8 to 3.0 min each on 16 vCPUs (AMD EPYC).", "Our DFT code, PBEsol+U single point, 6 runs (15 atoms, 2×2×2 k-mesh, spin-polarised): 7 s to 2.3 min each on 4 vCPUs (AMD EPYC), summing to 7.6 min.", "Our DFT code, PBEsol+U search for the lowest filling of the orbitals (15 atoms, 2×2×2 k-mesh, spin-polarised, light settings): 16 s on 4 vCPUs (AMD EPYC).", "Our DFT code, r²SCAN+rVV10 single point with independent-particle optics, 2 runs (15 atoms, 128 k-points, spin-polarised): 26 s (1 k-point for the optics, 51 empty bands) and 2.8 min (101 empty bands, k·p interpolation between the k-points) on 16 vCPUs (AMD EPYC).", "Together these used 2.9 vCPU-hours."]}}